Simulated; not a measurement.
{"formula": "Lu2Ge2O7", "space_group": "C2/m", "property": "Raman spectrum", "method": {"name": "harmonic modes at Γ, from force constants, Born charges and Raman tensors by perturbation theory in r²SCAN, with Placzek's formula for a powder's areas at 532 nm and 300 K, off resonance", "program": "The DFT code, with our own scripts for the modes, their symmetries and their areas", "known_error": "In our tests on 40 insulators, half of 110 measured Raman lines were met within 1.4%, and nine in ten within 7%; the line of largest area was the one that is measured strongest in 8 of 10 crystals (whose spectra we took from memory), and no efficiency was set against a measured one."}, "notes": ["Strongest means of largest area. Widths aren't calculated, and a narrow line may stand taller.", "Only a few kinds of bond are examined in naming a mode's motion, so it may also stretch others.", "Wavevectors q are in the reciprocal axes of the conventional cell.", "The remaining notes are on the crystal's structure and ground state.", "The gap in r²SCAN is typically 20 to 30% too narrow, by our tests."], "caution": "Some of these results are doubtful; see the notes after them.", "values": {"lines_allowed_by_symmetry": 15, "strongest_line_cm-1": 819, "strongest_line_percent_of_area": 37, "strongest_line_efficiency_1e-9_per_cm_per_sr": 100, "total_efficiency_1e-9_per_cm_per_sr": 280, "lines": [{"frequency_cm-1": 96, "symmetry": "Bg", "area_percent_of_strongest": 3, "kinetic_energy_and_motion": "Lu 92%"}, {"frequency_cm-1": 133, "symmetry": "Bg", "area_percent_of_strongest": "<1", "kinetic_energy_and_motion": "Lu 48%, Ge 30%, O 22%"}, {"frequency_cm-1": 134, "symmetry": "Ag", "area_percent_of_strongest": 9, "kinetic_energy_and_motion": "Lu 79%"}, {"frequency_cm-1": 161, "symmetry": "Bg", "area_percent_of_strongest": 4, "kinetic_energy_and_motion": "O 51%, Lu 44%"}, {"frequency_cm-1": 246, "symmetry": "Ag", "area_percent_of_strongest": 8, "kinetic_energy_and_motion": "O 47%, Ge 37%, Lu 16%; turns Ge₂O₇ groups"}, {"frequency_cm-1": 299, "symmetry": "Ag", "area_percent_of_strongest": 14, "kinetic_energy_and_motion": "O 63%, Ge 35%; bends Ge₂O₇ groups"}, {"frequency_cm-1": 314, "symmetry": "Bg", "area_percent_of_strongest": 2, "kinetic_energy_and_motion": "O 48%, Ge 40%; turns Ge₂O₇ groups"}, {"frequency_cm-1": 323, "symmetry": "Ag", "area_percent_of_strongest": 20, "kinetic_energy_and_motion": "Ge 51%, O 49%; bends Ge₂O₇ groups"}, {"frequency_cm-1": 371, "symmetry": "Ag", "area_percent_of_strongest": 13, "kinetic_energy_and_motion": "O 69%, Ge 29%; bends Ge₂O₇ groups"}, {"frequency_cm-1": 397, "symmetry": "Bg", "area_percent_of_strongest": 28, "kinetic_energy_and_motion": "O 98%; bends Ge₂O₇ groups"}, {"frequency_cm-1": 430, "symmetry": "Bg", "area_percent_of_strongest": 24, "kinetic_energy_and_motion": "O 92%; bends Ge₂O₇ groups"}, {"frequency_cm-1": 489, "symmetry": "Ag", "area_percent_of_strongest": 13, "kinetic_energy_and_motion": "O 81%, Ge 18%; bends Ge₂O₇ groups"}, {"frequency_cm-1": 770, "symmetry": "Bg", "area_percent_of_strongest": 27, "kinetic_energy_and_motion": "O 86%; stretches Ge–O antisymmetrically"}, {"frequency_cm-1": 781, "symmetry": "Ag", "area_percent_of_strongest": 7, "kinetic_energy_and_motion": "O 87%; stretches Ge–O antisymmetrically"}, {"frequency_cm-1": 819, "symmetry": "Ag", "area_percent_of_strongest": 100, "kinetic_energy_and_motion": "O 97%; stretches Ge–O symmetrically"}], "optical_modes_by_where_symmetry_allows_them": {"Raman": "8Ag + 7Bg", "infrared": "6Au + 9Bu"}, "mean_electronic_permittivity": 3.33}, "structure": {"cell": {"a": 6.862, "b": 8.99, "c": 4.953, "beta": 102.37}, "sites": [["Lu", "4g", 0, 0.3071, 0], ["Ge", "4i", 0.231, 0, 0.4084], ["O", "2c", 0, 0, 0.5], ["O", "4i", 0.4023, 0, 0.7252], ["O", "8j", 0.2398, 0.1606, 0.211]], "relaxed_in": "r²SCAN", "starting_structure": "a calculated one from the Alexandria database"}, "ground_state": {"method": "r²SCAN", "program": "dft", "energy_above_hull_meV_per_atom": 28, "magnetic_order": "none"}, "notes_on_the_results": {"notes": ["In the vibration at 819 cm⁻¹, with the largest move of an atom taken as 0.1 Å, the first-order changes of length include −0.01 to +0.10 Å for Ge–O (1.74 to 1.75 Å long) and −0.07 to −0.05 Å for Lu–O (2.19 to 2.27 Å long, and changing most at 2.19).", "For the three strongest lines, the sites with at least 15% of the kinetic energy are: O3 (67%) and O2 (30%) in the Ag line at 819 cm⁻¹; O3 (88%) in the Bg line at 397 cm⁻¹; O3 (86%) in the Bg line at 770 cm⁻¹. An element's sites are numbered in the structure's order.", "Its harmonic spectrum, by frozen waves, has a mode of 44i cm⁻¹ at q = (0, 0, 1/2), so the crystal may distort at 0 K, and all of this is for the undistorted structure.", "The remaining notes are on the crystal's structure and ground state.", "The crystal lies 28 meV per atom above another structure of this formula, one built by analogy with a form of Ho₂Ge₂O₇, in space group Fd-3m.", "Another structure of this formula, a measured one (COD 1563634) in space group P4_12_12, lies 9 meV per atom below the crystal."]}, "run_times": {"this_property": ["r²SCAN DFPT Γ-point phonons, permittivity and Born charges with their ground state (11 atoms, 75 k-points, further k-points of its own for the field's response): 28 s on 16 vCPUs (AMD EPYC).", "r²SCAN DFPT Raman tensors and χ⁽²⁾ with their ground state (11 atoms, 36 k-points, 80-point k-mesh for the density and further k-points of its own for the field's response): 18 s on 16 vCPUs (AMD EPYC).", "Together these used 12 vCPU-minutes."]}}